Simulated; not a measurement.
{"material": "amorphous In₂O₃", "defect": "W in place of In", "method": "These results are calculated by density functional theory, in the hybrid HSE06 unless a key names another functional. The film is modelled by 6 periodic cells, with no surface, which were chosen from 8 for a low energy and a wide gap. First the learned potential PET-MAD-S 1.6 quenched them from the melt at about 60 K/ps, with springs to keep hot anions from pairing. r²SCAN then aged each by keeping whichever of over 100 local disturbances lowered it, and r²SCAN+rVV10 relaxed it to zero stress. Plain r²SCAN then relaxed its atoms once more. Each site is a random In atom of a cell. The film only relaxes about the defect, and isn't melted or annealed with it, so an impurity that was there during growth may be bonded otherwise. Our plane-wave PAW DFT code relaxed each charge at fixed volume and spin, first in r²SCAN (500 eV) from distorted starts and from the neighbouring charges' structures, and then in HSE06 (450 eV) from the best of those, at the k-point (¼, ¼, ¼), with Γ too for the band edges. Spin–orbit coupling and zero-point motion are left out. Charged cells have Kumagai and Oba's correction, and vertical levels that of Gake et al., both in our own code, with the film's dielectric constants from perturbation theory in r²SCAN, at Γ in one to three of its cells.", "known_error": "In our tests, mostly on vacancies, H and main-group guests in oxides and nitrides, a site's thermodynamic level in HSE06 moved by 0.05 eV in VASP at the same structures (root mean square), by 0.2 in a cell four times as large, and by 0.2 with 60% more starts, which moved a mean of six sites by 0.1. Most hardly moved, and a few by 1 eV or more. Those starts moved HSE06's vertical levels by 0.4 eV, and formation energies in both HSE06 and r²SCAN by 0.2, apart from two sites in Si₃N₄. Where we compared them, HSE06's gaps of such cells lay from about 1.5 eV under measured ones (SiO₂ and AlN) to about 1 over (Nb₂O₅), so whether a level near an edge is in a real film's gap isn't settled.", "check_against_measurements": "In HSE06, eleven vertical levels in amorphous oxides were 0.9 eV from measured absorption, photoemission and detrapping energies (root mean square), which misses our bar of 0.6, though an absorption also has the attraction that these leave out. The error in a change was 1.2 eV, against 2.1 for predicting none. HSE06's thermodynamic levels in two silicate glasses failed against redox potentials in melts: under 80% of pairs were in order, and changes were worse than predicting none. A melt compensates each charge and these cells don't, and the errors follow the defect's charge, by about 1 eV for each unit.", "definitions": "A level is the Fermi level at which two relaxed charges are equal in energy, whatever barrier lies between them. A vertical level keeps the atoms of its first charge, and has no attraction between electron and hole. Each method's edges are its own highest filled and lowest empty levels of the same cell with nothing added. They can be tail states, and they and the film's own traps can lie on the miscoordinated atoms that a fast quench leaves. U is the level at which a charge gains an electron less that at which it loses one. It is given only at sites where every carrier is on or beside the defect, and the spin on the W changes in both steps with no bond between anions made or broken, so its mean needn't be the difference of the mean levels. A carrier counts as spread if under about half of it lies in a sphere of 15 atoms' volume. So small a cell can't hold a shallow, hydrogen-like state. A state with no unpaired electron is spin-restricted. Each method has its own state of each charge, which is the lowest that it found, except that one with a spread carrier has to be 0.7 eV lower to count, and one with a carrier trapped elsewhere 0.5 eV. Charges that weren't tried can be lower, as the film itself can trap further carriers. A bond is any contact within 0.45 Å of the covalent radii's sum that no third atom bridges at over 80°. Formation energies have the Fermi level at the method's own valence edge, and exchange atoms with bcc W and tetragonal In. They leave out what the glass itself gained, where undoing the defect shows a gain. If the W held all the change, its formal valence would be the charge plus 3. An atom's spin or share is that in its Voronoi cell.", "charges_tried": ["+3", "+2", "+1", "0", "−1"], "site": "5 of 6", "place_angstrom": [7.61, 4.67, 4.9], "bonds_of_the_In_that_was_there_in_r2scan": "O at 2.07, O at 2.15, O at 2.19, O at 2.25, O at 2.25, O at 2.29 Å", "the_host_cells_atoms_by_number_of_bonds_in_r2scan": {"In": {"4": 1, "5": 16, "6": 25}, "O": {"3": 18, "4": 45}}, "structure_before_relaxing_made_from_the_r2scan_host": {"lattice_angstrom": [[11.082, 0.088, -0.515], [0.084, 11.219, 0.023], [-0.516, 0.017, 11.372]], "positions_angstrom": {"In1": [3.21, 7.1, 1.6], "In2": [7.76, 7.06, 2.15], "In3": [7.23, 2.77, 7.62], "In4": [1.59, 1.68, 11.07], "In5": [4.67, 5.06, 7.81], "In6": [4.17, 2.0, 8.85], "In7": [0.44, 5.51, 0.31], "In8": [4.69, 6.57, 4.82], "In9": [-0.03, 9.4, 11.03], "In10": [6.62, 4.74, 10.38], "In11": [10.27, 2.87, 4.94], "In12": [2.03, 4.19, 6.14], "In13": [7.79, 0.8, 4.27], "In14": [5.88, 9.59, 2.87], "In15": [7.46, 8.31, 5.59], "In16": [10.37, 0.81, 7.76], "In17": [8.93, 3.39, 1.87], "In18": [9.41, 5.43, 7.63], "In19": [0.04, 0.72, 2.55], "In20": [10.26, 8.63, 7.57], "In21": [3.17, 10.27, 1.17], "In22": [5.38, -0.2, 6.3], "In23": [1.41, 6.4, 8.99], "In24": [2.42, 9.97, 8.76], "In25": [5.77, 4.24, 2.2], "In26": [1.27, 4.18, 2.99], "In27": [5.88, 1.47, 0.74], "In28": [9.35, 2.78, 10.25], "In29": [10.54, 6.9, 4.77], "In30": [8.58, 10.85, 1.21], "In31": [5.67, 8.15, 8.27], "In32": [0.11, 8.11, 2.44], "In33": [7.49, 10.87, 8.99], "In34": [2.67, 9.39, 4.57], "In35": [10.71, 10.42, 4.84], "In36": [3.27, 1.39, 3.31], "In37": [5.89, 9.52, -0.27], "In38": [2.15, 0.8, 6.39], "In39": [2.9, 4.56, 11.06], "In40": [8.24, 7.45, 10.25], "In41": [4.92, 3.01, 5.35], "O42": [6.7, 10.21, 4.72], "O43": [1.82, 8.74, 1.4], "O44": [0.97, 8.45, 9.26], "O45": [10.6, 10.17, 0.95], "O46": [9.93, 4.34, 0.31], "O47": [9.5, 8.92, 5.66], "O48": [8.37, 2.82, 3.85], "O49": [9.68, 10.19, 8.94], "O50": [6.86, 9.66, 7.29], "O51": [3.96, 1.11, 5.29], "O52": [8.23, 4.2, 9.09], "O53": [4.55, 5.49, 1.16], "O54": [7.71, 6.32, 0.2], "O55": [0.66, 10.52, 7.33], "O56": [10.6, 7.63, -0.2], "O57": [1.55, 10.74, 10.7], "O58": [6.84, 0.37, 2.34], "O59": [4.86, 2.38, 2.39], "O60": [2.57, 0.8, 8.45], "O61": [7.72, 5.04, 2.74], "O62": [6.73, 0.17, 10.93], "O63": [2.75, 3.33, 4.2], "O64": [5.63, 3.45, 9.09], "O65": [1.21, 6.13, 2.27], "O66": [6.93, 8.95, 9.85], "O67": [3.42, 7.65, 3.67], "O68": [1.97, 0.9, 1.71], "O69": [6.42, 7.64, 3.71], "O70": [8.74, 7.32, 8.28], "O71": [9.57, 11.17, 3.2], "O72": [7.42, 9.04, 1.39], "O73": [0.33, 4.84, 4.98], "O74": [9.01, 3.77, 6.41], "O75": [10.92, 2.77, 2.84], "O76": [11.05, 2.01, 9.34], "O77": [1.33, 0.1, 4.44], "O78": [5.76, 7.34, 6.39], "O79": [4.69, 11.21, 0.14], "O80": [4.67, 8.66, 1.22], "O81": [0.08, 6.66, 7.31], "O82": [2.88, 4.98, 8.99], "O83": [5.43, 4.7, 4.19], "O84": [6.99, 3.3, 0.66], "O85": [9.53, 1.6, 0.71], "O86": [5.79, 12.0, 8.19], "O87": [5.74, 6.25, 9.14], "O88": [3.49, 2.55, 10.79], "O89": [9.59, 0.9, 5.74], "O90": [1.75, 3.68, 0.8], "O91": [9.65, 7.33, 2.91], "O92": [4.15, 9.03, 9.37], "O93": [0.89, 2.47, 6.62], "O94": [6.27, 4.3, 6.54], "O95": [0.7, 8.58, 4.52], "O96": [3.92, 10.51, 3.19], "O97": [3.43, 9.99, 6.46], "O98": [1.84, 6.4, 11.13], "O99": [6.57, 1.68, 5.75], "O100": [8.49, 1.46, 8.64], "O101": [3.35, 5.79, 6.27], "O102": [3.7, 3.16, 7.07], "O103": [-0.19, 5.17, 9.62], "O104": [8.58, 6.38, 5.56], "W105": [7.61, 4.67, 4.9]}}, "gap_in_hse06_ev": 2.21, "gap_in_r2scan_ev": 1.24, "levels": [{"charges": "+3/+2", "above_valence_edge_in_hse06_ev": 2.53, "below_conduction_edge_in_hse06_ev": -0.32, "notes_on_hse06": ["Here it lies above the conduction edge, so charge +2 is at best metastable."]}, {"charges": "+2/+1", "above_valence_edge_in_hse06_ev": null, "below_conduction_edge_in_hse06_ev": null, "notes_on_hse06": ["Here there is no value, as a carrier is spread over the cell at charge +1."]}, {"charges": "+1/0", "above_valence_edge_in_hse06_ev": null, "below_conduction_edge_in_hse06_ev": null, "notes_on_hse06": ["Here there is no value, as a carrier is spread over the cell at charge +1 and 0."]}, {"charges": "0/−1", "above_valence_edge_in_hse06_ev": null, "below_conduction_edge_in_hse06_ev": null, "notes_on_hse06": ["Here there is no value, as a carrier is spread over the cell at charge 0 and −1."]}], "vertical_levels": [{"from_charge": "+2", "to_charge": "+3", "above_valence_edge_in_hse06_ev": 1.61, "below_conduction_edge_in_hse06_ev": 0.6}], "states_in_hse06": [{"charge": "+3", "unpaired_electrons": 0, "lowest_of_the_charges_tried_at_fermi_levels": "throughout the gap", "formation_energy_in_r2scan_ev": -5.87, "correction_included_in_hse06_ev": 1.11, "bonds_of_the_added_W": "O at 1.76, O at 1.87, O at 2.00, O at 2.02, O at 2.08, O at 2.13, O at 2.37 Å", "other_minima": [{"uncorrected_energy_over_this_in_hse06_ev": 0.06, "unpaired_electrons": 0}], "unpaired_electrons_tried_in_either_method": [0], "starts": {"HSE06": 2, "r²SCAN": 6}, "largest_force_ev_per_angstrom": 0.007, "relaxed_positions_of_atoms_that_moved_over_0.15_angstrom": {"In11": [10.46, 2.88, 4.92], "In15": [7.39, 8.56, 5.57], "In18": [9.43, 5.33, 7.78], "In22": [5.19, -0.33, 6.38], "In41": [4.81, 2.97, 5.16], "O42": [6.63, 10.44, 4.79], "O48": [8.53, 3.06, 3.9], "O59": [4.92, 2.39, 2.58], "O60": [2.72, 0.72, 8.35], "O61": [7.63, 5.02, 2.91], "O69": [6.44, 7.81, 3.75], "O74": [9.07, 3.9, 6.23], "O79": [4.73, 11.24, 0.3], "O81": [-0.09, 6.56, 7.29], "O83": [5.67, 4.74, 4.33], "O86": [5.88, 12.19, 7.98], "O94": [6.66, 4.65, 6.57], "O99": [6.79, 2.37, 5.52], "O102": [3.89, 3.27, 7.0], "O104": [8.4, 6.09, 5.14], "W105": [7.64, 4.52, 4.98]}}, {"charge": "+2", "unpaired_electrons": 1, "carriers": "on or beside the defect", "correction_included_in_hse06_ev": 0.51, "bonds_of_the_added_W": "O at 1.87, O at 1.89, O at 2.01, O at 2.08, O at 2.14, O at 2.18, O at 2.40 Å", "atoms_with_most_spin": [{"atom": "W105", "spin": 0.73}], "other_minima": [{"uncorrected_energy_over_this_in_hse06_ev": -0.1, "unpaired_electrons": 1, "carriers": "some spread over the cell"}], "unpaired_electrons_tried_in_either_method": [1], "starts": {"HSE06": 3, "r²SCAN": 7}, "largest_force_ev_per_angstrom": 0.01, "relaxed_positions_of_atoms_that_moved_over_0.15_angstrom": {"In11": [10.43, 2.88, 4.91], "In22": [5.23, -0.35, 6.35], "In41": [4.8, 2.99, 5.18], "O42": [6.67, 10.39, 4.78], "O48": [8.53, 3.01, 3.88], "O60": [2.7, 0.73, 8.36], "O61": [7.65, 5.04, 2.93], "O69": [6.4, 7.79, 3.73], "O74": [9.09, 3.93, 6.25], "O83": [5.57, 4.75, 4.31], "O86": [5.88, 12.16, 7.97], "O94": [6.59, 4.6, 6.56], "O99": [6.76, 2.32, 5.52], "O102": [3.86, 3.26, 7.01], "O104": [8.43, 6.2, 5.22], "W105": [7.62, 4.5, 5.01]}}, {"charge": "+1", "unpaired_electrons": 0, "carriers": "some spread over the cell", "bonds_of_the_added_W": "O at 1.76, O at 1.87, O at 2.00, O at 2.02, O at 2.08, O at 2.12, O at 2.37 Å", "other_minima": [{"uncorrected_energy_over_this_in_hse06_ev": 0.06, "unpaired_electrons": 0}, {"uncorrected_energy_over_this_in_hse06_ev": 0.11, "unpaired_electrons": 2}], "unpaired_electrons_tried_in_either_method": [0, 2], "starts": {"HSE06": 5, "r²SCAN": 12}, "largest_force_ev_per_angstrom": 0.047, "relaxed_positions_of_atoms_that_moved_over_0.15_angstrom": {"In11": [10.46, 2.88, 4.92], "In15": [7.38, 8.56, 5.58], "In18": [9.44, 5.33, 7.78], "In22": [5.19, -0.34, 6.4], "In41": [4.8, 2.96, 5.14], "O42": [6.63, 10.45, 4.8], "O48": [8.52, 3.06, 3.91], "O59": [4.91, 2.39, 2.62], "O60": [2.7, 0.74, 8.38], "O61": [7.63, 5.03, 2.92], "O69": [6.43, 7.82, 3.76], "O74": [9.07, 3.9, 6.23], "O79": [4.72, 11.23, 0.31], "O81": [-0.1, 6.55, 7.29], "O83": [5.66, 4.74, 4.34], "O86": [5.88, 12.18, 7.98], "O94": [6.67, 4.66, 6.58], "O99": [6.78, 2.37, 5.53], "O102": [3.9, 3.27, 6.99], "O104": [8.39, 6.1, 5.14], "W105": [7.63, 4.52, 4.99]}}, {"charge": "0", "unpaired_electrons": 1, "carriers": "some spread over the cell", "bonds_of_the_added_W": "O at 1.87, O at 1.89, O at 2.01, O at 2.08, O at 2.14, O at 2.18, O at 2.39 Å", "atoms_with_most_spin": [{"atom": "W105", "spin": 0.73}], "other_minima": [{"uncorrected_energy_over_this_in_hse06_ev": 0.05, "unpaired_electrons": 1}, {"uncorrected_energy_over_this_in_hse06_ev": 0.73, "unpaired_electrons": 3}], "unpaired_electrons_tried_in_either_method": [1, 3], "starts": {"HSE06": 5, "r²SCAN": 12}, "largest_force_ev_per_angstrom": 0.008, "relaxed_positions_of_atoms_that_moved_over_0.15_angstrom": {"In11": [10.43, 2.89, 4.91], "In22": [5.22, -0.36, 6.36], "In41": [4.79, 2.98, 5.17], "O42": [6.67, 10.4, 4.79], "O48": [8.51, 3.02, 3.88], "O59": [4.88, 2.4, 2.55], "O60": [2.69, 0.74, 8.38], "O61": [7.64, 5.05, 2.95], "O69": [6.39, 7.8, 3.74], "O74": [9.09, 3.94, 6.25], "O79": [4.72, 11.22, 0.29], "O83": [5.56, 4.75, 4.32], "O86": [5.88, 12.16, 7.98], "O94": [6.59, 4.62, 6.57], "O99": [6.76, 2.34, 5.53], "O102": [3.86, 3.26, 7.01], "O104": [8.43, 6.21, 5.22], "W105": [7.62, 4.51, 5.02]}}, {"charge": "−1", "unpaired_electrons": 2, "carriers": "some spread over the cell", "bonds_of_the_added_W": "O at 2.00, O at 2.06, O at 2.07, O at 2.12, O at 2.16, O at 2.17, O at 2.23 Å", "atoms_with_most_spin": [{"atom": "W105", "spin": 1.47}], "other_minima": [{"uncorrected_energy_over_this_in_hse06_ev": 0.08, "unpaired_electrons": 2}, {"uncorrected_energy_over_this_in_hse06_ev": 0.55, "unpaired_electrons": 0}], "unpaired_electrons_tried_in_either_method": [0, 2, 4], "starts": {"HSE06": 5, "r²SCAN": 17}, "largest_force_ev_per_angstrom": 0.006, "relaxed_positions_of_atoms_that_moved_over_0.15_angstrom": {"In22": [5.24, -0.39, 6.35], "In41": [4.77, 3.01, 5.22], "O42": [6.69, 10.38, 4.8], "O48": [8.53, 2.91, 3.84], "O60": [2.7, 0.73, 8.38], "O61": [7.69, 5.03, 2.92], "O78": [5.68, 7.5, 6.41], "O83": [5.54, 4.75, 4.3], "O86": [5.91, 12.17, 7.94], "O94": [6.58, 4.65, 6.71], "O99": [6.75, 2.4, 5.49], "O104": [8.41, 6.25, 5.39], "W105": [7.57, 4.41, 4.99]}}]}